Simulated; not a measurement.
{"formula": "K3Zr(SO4)F5·H2O", "space_group": "P2_1/c", "property": "relaxed structure and formation energy", "method": {"name": "r²SCAN", "program": "dft", "known_error": "On oxides and halides in our tests, it missed measured formation enthalpies by 0.07 eV per atom and volumes by 1% on average. Its competing phases and elements may have used any of our builds. Put on one zero, their energies agreed within 0.13 meV per atom in nine of ten, but about one magnetic run in fifty ended in another state."}, "notes": ["The hull is built from a list of measured and predicted phases of these elements, in the same method. Most of those were relaxed by a learned potential and then loosely by DFT, which in a few left the potential's cell as it was.", "In our tests the cohesive energies of 22 transition metals missed by 0.4 eV per atom on average, and a compound carries its elements' errors in proportion.", "A label such as K1 counts that element's sites, in the structure's order.", "Our list of phases has no other structure of this formula, so none was compared.", "The gap in r²SCAN is typically 20 to 30% too narrow, by our tests."], "values": {"formation_energy_eV_per_atom": -2.608, "energy_above_hull_meV_per_atom": 2, "cohesive_energy_eV_per_atom": 4.64, "band_gap_eV": 5.99, "gap_is_direct": true, "least_direct_gap_eV": 5.99, "density_g_per_cm3": 2.85, "volume_Å3_per_atom": 14.3, "magnetic_order": "none", "dimensions_of_bonding": 3, "is_polar": false, "nearest_neighbours_Å": {"H–O": 0.97, "S–O": 1.46, "H–F": 1.81, "Zr–F": 2.01, "K–F": 2.57}, "neighbours": {"K1": "5 F at 2.72 to 2.95 Å and 4 O at 2.85 to 2.93 Å", "K2": "5 F at 2.66 to 2.81 Å and 3 O (1 at 2.82, 1 at 2.88 and 1 at 3.06 Å) [1 more O at 3.53 Å]", "K3": "4 F (3 at 2.57 to 2.88 and 1 at 3.42 Å) and 5 O at 2.69 to 2.96 Å", "Zr": "5 F (1 at 2.01, 2 at 2.03 and 2 at 2.04 Å) and 2 O at 2.26 and 2.34 Å", "H1": "1 O at 0.97 Å, facing 1 F at 1.81 Å (O–H···F 158°)", "H2": "1 O at 0.97 Å, facing 1 O at 1.97 Å (O–H···O 173°)", "S": "4 O (2 at 1.46, 1 at 1.51 and 1 at 1.52 Å)", "O1": "1 S at 1.51 Å, 1 Zr at 2.34 Å (S–O–Zr 97°) and 2 K at 2.93 and 2.94 Å", "O2 and O4": "1 S at 1.46 Å and 3 K at 2.69 to 2.96 Å", "O3": "1 S at 1.52 Å, 1 Zr at 2.26 Å (S–O–Zr 100°) and 1 K at 2.76 Å", "O5": "2 H at 0.97 Å (104° apart) and 3 K (1 at 2.86, 1 at 2.90 and 1 at 3.06 Å)", "F1": "1 Zr at 2.01 Å and 3 K (1 at 2.71, 1 at 2.81 and 1 at 3.42 Å)", "F2, F3 and F5": "1 Zr at 2.03 to 2.04 Å and 3 K at 2.57 to 2.95 Å", "F4": "1 H at 1.81 Å (bonded to another atom), 1 Zr at 2.04 Å and 2 K at 2.81 and 2.85 Å"}, "shortest_distances_of_other_pairs_Å": {"K–S": 3.36, "K–Zr": 3.83, "K–K": 3.86}, "lowest_mixture_of_other_formulas": [{"formula": "KZrF5", "space_group": "P-1", "share_of_atoms": 0.412, "formation_energy_eV_per_atom": -3.844, "structure_is_from": "the Materials Project"}, {"formula": "K2SO4", "space_group": "Pnma", "share_of_atoms": 0.412, "formation_energy_eV_per_atom": -2.047, "structure_is_from": "the Materials Project"}, {"formula": "H2O", "space_group": "Cmc2_1", "share_of_atoms": 0.176, "formation_energy_eV_per_atom": -1.045, "structure_is_from": "the Materials Project"}], "energy_above_that_mixture_meV_per_atom": 2}, "measured": ["Measured at an unlisted temperature: a = 6.738 Å, b = 16.845 Å, c = 10.958 Å and β = 127.50° (Zhurnal Strukturnoi Khimii 30, 182, 1989; COD 1541179). The relaxed volume is 1.5% smaller. In the measured cell, the relaxed fractional coordinates put every atom but H within 0.07 Å of its measured place, and every H within 0.75 Å. A measured place of H is often rough, above all where it was found with X-rays, which hardly see H and put it too near the atom that it is bonded to.", "Measured: volume 14.51 Å³/atom (diffraction)."], "structure": {"cell": {"a": 6.693, "b": 16.688, "c": 10.967, "beta": 127.46}, "sites": [["K", "4e", 0.065, 0.1182, 0.4693], ["K", "4e", 0.2932, 0.1626, 0.1848], ["K", "4e", 0.4158, 0.6167, 0.5451], ["Zr", "4e", 0.2249, 0.6938, 0.8011], ["H", "4e", 0.4035, 0.5515, 0.065], ["H", "4e", 0.5187, 0.0091, 0.6965], ["S", "4e", 0.0254, 0.039, 0.8291], ["O", "4e", 0.0398, 0.0923, 0.7237], ["O", "4e", 0.0453, 0.0428, 0.2285], ["O", "4e", 0.1842, 0.5793, 0.677], ["O", "4e", 0.2599, 0.0421, 0.9853], ["O", "4e", 0.366, 0.5212, 0.1245], ["F", "4e", 0.0993, 0.2221, 0.9034], ["F", "4e", 0.1145, 0.7398, 0.9227], ["F", "4e", 0.302, 0.6884, 0.3028], ["F", "4e", 0.4868, 0.6379, 0.0038], ["F", "4e", 0.4888, 0.192, 0.7172]], "relaxed_in": "r²SCAN", "before_relaxation": {"source": "a measured one from the Crystallography Open Database", "space_group": "P2_1/c", "cell": {"a": 6.738, "b": 16.845, "c": 10.958, "beta": 127.5}, "sites": [["K", "4e", 0.0684, 0.1202, 0.4704], ["K", "4e", 0.2944, 0.1642, 0.1864], ["K", "4e", 0.4169, 0.616, 0.5457], ["Zr", "4e", 0.2226, 0.6932, 0.8003], ["H", "4e", 0.374, 0.575, 0.11], ["H", "4e", 0.485, 0.002, 0.699], ["S", "4e", 0.0209, 0.0392, 0.8275], ["O", "4e", 0.0347, 0.0925, 0.7225], ["O", "4e", 0.0551, 0.0405, 0.2314], ["O", "4e", 0.1782, 0.5807, 0.6734], ["O", "4e", 0.257, 0.041, 0.9831], ["O", "4e", 0.3589, 0.521, 0.1254], ["F", "4e", 0.0969, 0.222, 0.9029], ["F", "4e", 0.106, 0.7376, 0.9184], ["F", "4e", 0.3026, 0.6904, 0.3065], ["F", "4e", 0.4861, 0.6408, 0.0036], ["F", "4e", 0.4989, 0.1924, 0.7219]]}}, "notes_on_the_results": {"notes": ["DFT reaches this structure both by itself and after a learned potential has taken the relaxation's first steps. No distortion of lower symmetry was looked for, except any that an order of spins or orbitals brings, so the crystal may be unstable against one.", "Through its 2 O and 5 F, Zr shares an edge with 1 S. Through its 4 O, S shares an edge with 1 Zr. That count leaves out K.", "The formation energy is relative to bcc K, ω-Zr (lower in r²SCAN than its usual form), H₂ molecules, orthorhombic S₈, O₂ molecules and F₂ molecules.", "The relaxed crystal is itself among the listed phases, one from the Materials Project, and the Materials Project or the COD lists a sample in its space group.", "No moments survive from a start with parallel spins.", "The band gap is direct, at Γ."]}, "run_times": {"relaxation_and_ground_state": ["The learned potential PET-MAD, first guess at the structure, which DFT may not use (68 atoms): 23 s on 4 vCPUs (AMD EPYC).", "r²SCAN single point, 3 runs (68 atoms): from 26 s (12 k-points, spin-polarised) to 38 s (48 k-points) on 16 vCPUs (AMD EPYC), summing to 99 s.", "r²SCAN relaxation, 2 runs (68 atoms): 25 s (8 k-points, 8 steps) and 29 s (12 k-points, 6 steps) on 16 vCPUs (AMD EPYC).", "r²SCAN single point with band energies, 2 runs (68 atoms, 12 k-points): 38 s (bands at 21 k-points) and 49 s (bands at 48 k-points) on 16 vCPUs (AMD EPYC).", "Together these used 66 vCPU-minutes."]}}